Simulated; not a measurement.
{"material": "amorphous Sc₀.₇Si₀.₃O₁.₆₅ on GaN", "family": "amorphous insulators on GaN and silicon carbide", "design": {"channel": "GaN", "host": "Sc", "guest": "Si", "share": 0.3, "nitrogen": 0}, "what": "one periodic stack of amorphous Sc₀.₇Si₀.₃O₁.₆₅ and GaN(0001), with two interfaces", "formula": "Ga120Sc30H18N120O80Si13", "method": "Quenched from the melt with the learned potential PET-MAD, and partly relaxed in r²SCAN with the channel's inner planes held. The barriers use this stack's line-up, HSE06 edges for the channel, and dielectric-dependent PBE0 edges for the vibrating glass. The channel is two mirrored halves, whose backs are capped with hydrogen and face each other across a gap.", "check_against_measurements": {"summary": "Barriers for holes were compared with 18 photoemission values from three groups, mostly of simple oxides on GaN. A change of insulator within one group's values was 0.63 eV off, against 1.03 eV for predicting no change, but among the metal oxides alone it was hardly better than predicting no change. Barriers for electrons failed the same check (1.6 eV off, no better than no change), and oxynitrides, the interface's own dipole and the other properties are unchecked.", "properties": {"barrier for holes": {"bar": "missed, with an error in a change of 0.63 eV, where 0.5 was allowed and predicting no change gives 1.03", "least_change_taken_as_resolved": "0.65 eV"}}, "failed": {"barrier for electrons": "an error in a change of 1.63 eV, against a bar of 0.50 and 1.60 for predicting no change"}}, "known_limit": "Against 12 measured cases on GaN and SiC, ten of this method's conduction edges were within about 0.8 eV, as often high as low. MgO's was about 3 eV too low, and that of an oxide of Al and Ti 1.5 eV too high. So a change in the barrier for electrons between insulators was no better than predicting none.", "caveats": ["By our own rule, a cell is partly crystallised if its cations' strongest Bragg peak is over half a perfect crystal's. Glassy ones have 0.15 to 0.4 of it, and some lie between.", "The hybrid's gaps of these glasses can miss those of real films by about 2 eV either way. Silica's is 9.9 eV against a measured 8.9 (Afanas'ev and Stesmans, 2000), and MgO's barriers on GaN are 2.3 eV for holes and 0.1 for electrons, against a measured 1.2 and 2.8 (Supardan and colleagues, 2019)."], "quench_ps": 14.1, "partly_crystallised": false, "strongest_bragg_peak_of_the_cations": 0.199, "barriers_ev": {"electrons": 3.049, "holes": 0.636}, "r2scan_gap_at_one_k_point_ev": 1.979, "largest_force_left_ev_angstrom": 0.099, "structure_from_learned_potential": {"lattice_angstrom": [[9.567, 5.524, 0.0], [-9.567, 5.524, 0.0], [0.0, 0.0, 46.512]], "sites_fractional": [["Ga", 0.9985, 0.4983, 0.6039], ["Ga", 0.1642, 0.8333, 0.6021], ["Ga", 0.0, 0.0017, 0.6002], ["Ga", 0.1642, 0.3335, 0.6012], ["Ga", 0.3276, 0.6629, 0.6025], ["Ga", 0.3309, 0.1667, 0.6031], ["Ga", 0.4999, 0.4958, 0.6042], ["Ga", 0.665, 0.8318, 0.5959], ["Ga", 0.4921, 0.9947, 0.606], ["Ga", 0.6612, 0.3288, 0.6019], ["Ga", 0.8347, 0.666, 0.6057], ["Ga", 0.8327, 0.165, 0.6043], ["N", 0.1625, 0.665, 0.5889], ["N", 0.3319, 0.0005, 0.5895], ["N", 0.1677, 0.1688, 0.5883], ["N", 0.336, 0.5009, 0.59], ["N", 0.4966, 0.8307, 0.5897], ["N", 0.4979, 0.3318, 0.5882], ["N", 0.6665, 0.6645, 0.5904], ["N", 0.8304, 0.9998, 0.5884], ["N", 0.6616, 0.1593, 0.5909], ["N", 0.8303, 0.4979, 0.5904], ["N", 0.9974, 0.8318, 0.589], ["N", 0.9957, 0.3314, 0.5885], ["Ga", 0.1653, 0.666, 0.5472], ["Ga", 0.3335, 0.0005, 0.5476], ["Ga", 0.168, 0.1676, 0.5467], ["Ga", 0.3343, 0.5002, 0.5475], ["Ga", 0.4978, 0.8335, 0.5468], ["Ga", 0.4995, 0.3328, 0.547], ["Ga", 0.667, 0.6642, 0.5472], ["Ga", 0.8344, 0.002, 0.5462], ["Ga", 0.6658, 0.1651, 0.5482], ["Ga", 0.8334, 0.4999, 0.548], ["Ga", 0.9997, 0.8323, 0.5472], ["Ga", 0.9992, 0.3334, 0.5472], ["N", 0.0, 0.5, 0.5336], ["N", 0.1667, 0.8333, 0.5336], ["N", 0.0, 0.0, 0.5336], ["N", 0.1667, 0.3333, 0.5336], ["N", 0.3333, 0.6667, 0.5336], ["N", 0.3333, 0.1667, 0.5336], ["N", 0.5, 0.5, 0.5336], ["N", 0.6667, 0.8333, 0.5336], ["N", 0.5, 0.0, 0.5336], ["N", 0.6667, 0.3333, 0.5336], ["N", 0.8333, 0.6667, 0.5336], ["N", 0.8333, 0.1667, 0.5336], ["Ga", 0.0, 0.5, 0.4916], ["Ga", 0.1667, 0.8333, 0.4916], ["Ga", 0.0, 0.0, 0.4916], ["Ga", 0.1667, 0.3333, 0.4916], ["Ga", 0.3333, 0.6667, 0.4916], ["Ga", 0.3333, 0.1667, 0.4916], ["Ga", 0.5, 0.5, 0.4916], ["Ga", 0.6667, 0.8333, 0.4916], ["Ga", 0.5, 0.0, 0.4916], ["Ga", 0.6667, 0.3333, 0.4916], ["Ga", 0.8333, 0.6667, 0.4916], ["Ga", 0.8333, 0.1667, 0.4916], ["N", 0.1667, 0.6667, 0.4778], ["N", 0.3333, 1.0, 0.4778], ["N", 0.1667, 0.1667, 0.4778], ["N", 0.3333, 0.5, 0.4778], ["N", 0.5, 0.8333, 0.4778], ["N", 0.5, 0.3333, 0.4778], ["N", 0.6667, 0.6667, 0.4778], ["N", 0.8333, 1.0, 0.4778], ["N", 0.6667, 0.1667, 0.4778], ["N", 0.8333, 0.5, 0.4778], ["N", 0.0, 0.8333, 0.4778], ["N", 1.0, 0.3333, 0.4778], ["Ga", 0.1667, 0.6667, 0.4357], ["Ga", 0.3333, 1.0, 0.4357], ["Ga", 0.1667, 0.1667, 0.4357], ["Ga", 0.3333, 0.5, 0.4357], ["Ga", 0.5, 0.8333, 0.4357], ["Ga", 0.5, 0.3333, 0.4357], ["Ga", 0.6667, 0.6667, 0.4357], ["Ga", 0.8333, 1.0, 0.4357], ["Ga", 0.6667, 0.1667, 0.4357], ["Ga", 0.8333, 0.5, 0.4357], ["Ga", 0.0, 0.8333, 0.4357], ["Ga", 1.0, 0.3333, 0.4357], ["N", 0.0, 0.5, 0.422], ["N", 0.1667, 0.8333, 0.422], ["N", 0.0, 0.0, 0.422], ["N", 0.1667, 0.3333, 0.422], ["N", 0.3333, 0.6667, 0.422], ["N", 0.3333, 0.1667, 0.422], ["N", 0.5, 0.5, 0.422], ["N", 0.6667, 0.8333, 0.422], ["N", 0.5, 0.0, 0.422], ["N", 0.6667, 0.3333, 0.422], ["N", 0.8333, 0.6667, 0.422], ["N", 0.8333, 0.1667, 0.422], ["Ga", 0.0, 0.5, 0.3799], ["Ga", 0.1667, 0.8333, 0.3799], ["Ga", 0.0, 0.0, 0.3799], ["Ga", 0.1667, 0.3333, 0.3799], ["Ga", 0.3333, 0.6667, 0.3799], ["Ga", 0.3333, 0.1667, 0.3799], ["Ga", 0.5, 0.5, 0.3799], ["Ga", 0.6667, 0.8333, 0.3799], ["Ga", 0.5, 0.0, 0.3799], ["Ga", 0.6667, 0.3333, 0.3799], ["Ga", 0.8333, 0.6667, 0.3799], ["Ga", 0.8333, 0.1667, 0.3799], ["N", 0.1667, 0.6667, 0.3661], ["N", 0.3333, 1.0, 0.3661], ["N", 0.1667, 0.1667, 0.3661], ["N", 0.3333, 0.5, 0.3661], ["N", 0.5, 0.8333, 0.3661], ["N", 0.5, 0.3333, 0.3661], ["N", 0.6667, 0.6667, 0.3661], ["N", 0.8333, 1.0, 0.3661], ["N", 0.6667, 0.1667, 0.3661], ["N", 0.8333, 0.5, 0.3661], ["N", 0.0, 0.8333, 0.3661], ["N", 1.0, 0.3333, 0.3661], ["H", 0.3333, 1.0, 0.3442], ["H", 0.1667, 0.1667, 0.3442], ["H", 0.3333, 0.5, 0.3442], ["H", 0.5, 0.8333, 0.3442], ["H", 0.6667, 0.6667, 0.3442], ["H", 0.6667, 0.1667, 0.3442], ["H", 0.8333, 0.5, 0.3442], ["H", 0.0, 0.8333, 0.3442], ["H", 1.0, 0.3333, 0.3442], ["Ga", 0.0028, 0.5, 0.0003], ["Ga", 0.1627, 0.826, 0.9974], ["Ga", 0.0045, 0.0038, 0.0021], ["Ga", 0.1691, 0.3322, 0.9999], ["Ga", 0.3349, 0.6653, 0.998], ["Ga", 0.3364, 0.1648, 0.998], ["Ga", 0.499, 0.495, 0.9988], ["Ga", 0.665, 0.836, 0.0003], ["Ga", 0.4969, 0.9949, 0.0025], ["Ga", 0.6638, 0.3247, 0.9995], ["Ga", 0.8307, 0.6768, 0.0022], ["Ga", 0.8332, 0.1661, 0.0029], ["N", 0.169, 0.6645, 0.0137], ["N", 0.3281, 0.9946, 0.0127], ["N", 0.1715, 0.1676, 0.0139], ["N", 0.3343, 0.4992, 0.0131], ["N", 0.4982, 0.8286, 0.0144], ["N", 0.5016, 0.3301, 0.0135], ["N", 0.6608, 0.6663, 0.0138], ["N", 0.8343, 0.9996, 0.0147], ["N", 0.6653, 0.1641, 0.0156], ["N", 0.8306, 0.502, 0.0111], ["N", 0.0026, 0.8353, 0.0145], ["N", 0.0019, 0.3332, 0.0142], ["Ga", 0.168, 0.6671, 0.0553], ["Ga", 0.3317, 0.9993, 0.0551], ["Ga", 0.1681, 0.1674, 0.0558], ["Ga", 0.3337, 0.5005, 0.0551], ["Ga", 0.4994, 0.8319, 0.0561], ["Ga", 0.4999, 0.3328, 0.0553], ["Ga", 0.6649, 0.6662, 0.0559], ["Ga", 0.8333, 0.9996, 0.0564], ["Ga", 0.6663, 0.1667, 0.0567], ["Ga", 0.8328, 0.4998, 0.0552], ["Ga", 0.0016, 0.8339, 0.0561], ["Ga", 0.0011, 0.3338, 0.056], ["N", 0.0, 0.5, 0.0696], ["N", 0.1667, 0.8333, 0.0696], ["N", 0.0, 0.0, 0.0696], ["N", 0.1667, 0.3333, 0.0696], ["N", 0.3333, 0.6667, 0.0696], ["N", 0.3333, 0.1667, 0.0696], ["N", 0.5, 0.5, 0.0696], ["N", 0.6667, 0.8333, 0.0696], ["N", 0.5, 0.0, 0.0696], ["N", 0.6667, 0.3333, 0.0696], ["N", 0.8333, 0.6667, 0.0696], ["N", 0.8333, 0.1667, 0.0696], ["Ga", 0.0, 0.5, 0.1117], ["Ga", 0.1667, 0.8333, 0.1117], ["Ga", 0.0, 0.0, 0.1117], ["Ga", 0.1667, 0.3333, 0.1117], ["Ga", 0.3333, 0.6667, 0.1117], ["Ga", 0.3333, 0.1667, 0.1117], ["Ga", 0.5, 0.5, 0.1117], ["Ga", 0.6667, 0.8333, 0.1117], ["Ga", 0.5, 0.0, 0.1117], ["Ga", 0.6667, 0.3333, 0.1117], ["Ga", 0.8333, 0.6667, 0.1117], ["Ga", 0.8333, 0.1667, 0.1117], ["N", 0.1667, 0.6667, 0.1254], ["N", 0.3333, 1.0, 0.1254], ["N", 0.1667, 0.1667, 0.1254], ["N", 0.3333, 0.5, 0.1254], ["N", 0.5, 0.8333, 0.1254], ["N", 0.5, 0.3333, 0.1254], ["N", 0.6667, 0.6667, 0.1254], ["N", 0.8333, 1.0, 0.1254], ["N", 0.6667, 0.1667, 0.1254], ["N", 0.8333, 0.5, 0.1254], ["N", 0.0, 0.8333, 0.1254], ["N", 1.0, 0.3333, 0.1254], ["Ga", 0.1667, 0.6667, 0.1675], ["Ga", 0.3333, 1.0, 0.1675], ["Ga", 0.1667, 0.1667, 0.1675], ["Ga", 0.3333, 0.5, 0.1675], ["Ga", 0.5, 0.8333, 0.1675], ["Ga", 0.5, 0.3333, 0.1675], ["Ga", 0.6667, 0.6667, 0.1675], ["Ga", 0.8333, 1.0, 0.1675], ["Ga", 0.6667, 0.1667, 0.1675], ["Ga", 0.8333, 0.5, 0.1675], ["Ga", 0.0, 0.8333, 0.1675], ["Ga", 1.0, 0.3333, 0.1675], ["N", 0.0, 0.5, 0.1813], ["N", 0.1667, 0.8333, 0.1813], ["N", 0.0, 0.0, 0.1813], ["N", 0.1667, 0.3333, 0.1813], ["N", 0.3333, 0.6667, 0.1813], ["N", 0.3333, 0.1667, 0.1813], ["N", 0.5, 0.5, 0.1813], ["N", 0.6667, 0.8333, 0.1813], ["N", 0.5, 0.0, 0.1813], ["N", 0.6667, 0.3333, 0.1813], ["N", 0.8333, 0.6667, 0.1813], ["N", 0.8333, 0.1667, 0.1813], ["Ga", 0.0, 0.5, 0.2234], ["Ga", 0.1667, 0.8333, 0.2234], ["Ga", 0.0, 0.0, 0.2234], ["Ga", 0.1667, 0.3333, 0.2234], ["Ga", 0.3333, 0.6667, 0.2234], ["Ga", 0.3333, 0.1667, 0.2234], ["Ga", 0.5, 0.5, 0.2234], ["Ga", 0.6667, 0.8333, 0.2234], ["Ga", 0.5, 0.0, 0.2234], ["Ga", 0.6667, 0.3333, 0.2234], ["Ga", 0.8333, 0.6667, 0.2234], ["Ga", 0.8333, 0.1667, 0.2234], ["N", 0.1667, 0.6667, 0.2371], ["N", 0.3333, 1.0, 0.2371], ["N", 0.1667, 0.1667, 0.2371], ["N", 0.3333, 0.5, 0.2371], ["N", 0.5, 0.8333, 0.2371], ["N", 0.5, 0.3333, 0.2371], ["N", 0.6667, 0.6667, 0.2371], ["N", 0.8333, 1.0, 0.2371], ["N", 0.6667, 0.1667, 0.2371], ["N", 0.8333, 0.5, 0.2371], ["N", 0.0, 0.8333, 0.2371], ["N", 1.0, 0.3333, 0.2371], ["H", 0.3333, 1.0, 0.259], ["H", 0.1667, 0.1667, 0.259], ["H", 0.3333, 0.5, 0.259], ["H", 0.5, 0.8333, 0.259], ["H", 0.6667, 0.6667, 0.259], ["H", 0.6667, 0.1667, 0.259], ["H", 0.8333, 0.5, 0.259], ["H", 0.0, 0.8333, 0.259], ["H", 1.0, 0.3333, 0.259], ["Sc", 0.37, 0.5149, 0.9334], ["Sc", 0.2661, 0.187, 0.7084], ["O", 0.1289, 0.5935, 0.8093], ["O", 0.3149, 0.8288, 0.7492], ["O", 0.7016, 0.868, 0.9604], ["O", 0.2985, 0.0347, 0.7211], ["O", 0.6631, 0.4087, 0.8584], ["O", 0.7738, 0.361, 0.8092], ["O", 0.6599, 0.0699, 0.919], ["O", 0.3465, 0.806, 0.906], ["Sc", 0.2929, 0.9821, 0.8247], ["Sc", 0.5319, 0.3412, 0.932], ["O", 0.8052, 0.1295, 0.8084], ["O", 0.9056, 0.3607, 0.9022], ["O", 0.8864, 0.0954, 0.7364], ["O", 0.6715, 0.5228, 0.7249], ["O", 0.4179, 0.1569, 0.8514], ["O", 0.3508, 0.673, 0.9581], ["O", 0.3535, 0.1933, 0.6426], ["Sc", 0.2605, 0.5046, 0.8246], ["O", 0.5766, 0.2382, 0.7363], ["Sc", 0.6418, 0.6128, 0.7615], ["O", 0.8582, 0.8972, 0.9142], ["O", 0.0465, 0.6646, 0.7532], ["O", 0.522, 0.4728, 0.643], ["O", 0.19, 0.3206, 0.6939], ["Sc", 0.1753, 0.8236, 0.7207], ["O", 0.4469, 0.9375, 0.6437], ["O", 0.4381, 0.8962, 0.8246], ["Si", 0.9958, 0.7543, 0.7727], ["Sc", 0.6804, 0.773, 0.8851], ["O", 0.267, 0.7642, 0.6887], ["O", 0.9938, 0.48, 0.6436], ["O", 0.1777, 0.4537, 0.7501], ["O", 0.1791, 0.4866, 0.9164], ["O", 0.1243, 0.7753, 0.9598], ["Sc", 0.0469, 0.282, 0.7261], ["O", 0.1299, 0.0579, 0.8961], ["O", 0.293, 0.6627, 0.6419], ["Si", 0.1034, 0.646, 0.8407], ["O", 0.1835, 0.5755, 0.8597], ["O", 0.437, 0.4848, 0.7523], ["O", 0.0263, 0.8847, 0.7499], ["O", 0.8435, 0.1672, 0.6438], ["Si", 0.5945, 0.6735, 0.8263], ["O", 0.9672, 0.0429, 0.7918], ["O", 0.4942, 0.4751, 0.9599], ["Sc", 0.1942, 0.1801, 0.9361], ["O", 0.8149, 0.8111, 0.6886], ["O", 0.9049, 0.0133, 0.8637], ["O", 0.4873, 0.3139, 0.6899], ["Sc", 0.8924, 0.9189, 0.7239], ["O", 0.1855, 0.3193, 0.8538], ["O", 0.7329, 0.8149, 0.7519], ["Si", 0.3004, 0.8088, 0.6558], ["O", 0.3474, 0.0761, 0.7856], ["Si", 0.6228, 0.3628, 0.7145], ["Sc", 0.1466, 0.0534, 0.783], ["Sc", 0.9933, 0.3315, 0.9384], ["O", 0.8196, 0.1834, 0.9633], ["O", 0.6406, 0.2685, 0.9595], ["Sc", 0.8027, 0.6242, 0.6875], ["O", 0.0061, 0.0195, 0.6388], ["O", 0.3395, 0.1725, 0.9586], ["O", 0.5503, 0.234, 0.8998], ["Sc", 0.8387, 0.4855, 0.8883], ["O", 0.975, 0.3303, 0.69], ["O", 0.535, 0.673, 0.9146], ["Si", 0.2809, 0.3922, 0.7627], ["Si", 0.4993, 0.3231, 0.6541], ["O", 0.1023, 0.8492, 0.7982], ["O", 0.1534, 0.3425, 0.6403], ["O", 0.1636, 0.3228, 0.9601], ["O", 0.6354, 0.3092, 0.6423], ["O", 0.5827, 0.8713, 0.8798], ["Sc", 0.0235, 0.1729, 0.6646], ["Sc", 0.5276, 0.862, 0.9258], ["O", 0.8386, 0.7345, 0.9622], ["Si", 0.974, 0.0411, 0.8947], ["Sc", 0.9148, 0.6154, 0.9443], ["Sc", 0.829, 0.3258, 0.6637], ["O", 0.8568, 0.6856, 0.6443], ["O", 0.7136, 0.6943, 0.8491], ["Sc", 0.0082, 0.8716, 0.6644], ["O", 0.7352, 0.5031, 0.922], ["O", 0.5889, 0.5559, 0.8046], ["Sc", 0.3904, 0.7858, 0.8647], ["O", 0.0691, 0.0475, 0.6935], ["O", 0.9931, 0.0079, 0.9614], ["Si", 0.7936, 0.2471, 0.8273], ["O", 0.6331, 0.8217, 0.809], ["O", 0.5308, 0.9942, 0.9641], ["O", 0.7548, 0.4052, 0.6929], ["O", 0.6699, 0.1792, 0.8519], ["Sc", 0.0709, 0.3795, 0.8794], ["O", 0.3466, 0.3287, 0.9111], ["O", 0.2045, 0.2302, 0.7479], ["Sc", 0.7787, 0.998, 0.7748], ["Sc", 0.2675, 0.2009, 0.8662], ["Si", 0.4982, 0.8429, 0.7987], ["Sc", 0.9951, 0.1422, 0.8292], ["Sc", 0.4419, 0.0433, 0.7536], ["O", 0.1743, 0.8358, 0.6423], ["Sc", 0.1581, 0.4802, 0.6677], ["O", 0.0124, 0.643, 0.909], ["O", 0.8369, 0.652, 0.7833], ["O", 0.2057, 0.8072, 0.8499], ["Si", 0.6621, 0.1345, 0.9494], ["Si", 0.5749, 0.2396, 0.8658], ["O", 0.9478, 0.3071, 0.8432], ["Sc", 0.1918, 0.6763, 0.9307], ["O", 0.242, 0.3628, 0.7964], ["O", 0.9402, 0.5877, 0.8479], ["O", 0.0014, 0.7373, 0.6952], ["O", 0.0099, 0.187, 0.9105], ["Sc", 0.2082, 0.6441, 0.768], ["O", 0.4482, 0.6313, 0.8437], ["O", 0.5681, 0.9609, 0.7735], ["O", 0.1731, 0.0893, 0.8295], ["Sc", 0.7625, 0.5242, 0.8219], ["O", 0.3827, 0.6813, 0.7904], ["O", 0.9941, 0.4919, 0.9605], ["Si", 0.8457, 0.8766, 0.95]]}, "structure_after_r2scan": {"lattice_angstrom": [[9.567, 5.524, 0.0], [-9.567, 5.524, 0.0], [0.0, 0.0, 46.512]], "sites_fractional": [["Ga", 0.9983, 0.497, 0.6044], ["Ga", 0.1639, 0.8318, 0.6025], ["Ga", 0.0001, 0.0004, 0.6007], ["Ga", 0.1635, 0.3321, 0.6017], ["Ga", 0.3272, 0.6616, 0.6029], ["Ga", 0.3305, 0.1653, 0.6033], ["Ga", 0.4997, 0.4945, 0.6045], ["Ga", 0.6649, 0.8309, 0.5966], ["Ga", 0.4916, 0.9933, 0.6061], ["Ga", 0.6605, 0.3276, 0.6022], ["Ga", 0.8347, 0.6648, 0.606], ["Ga", 0.8324, 0.1641, 0.6045], ["N", 0.1623, 0.6637, 0.589], ["N", 0.3315, 0.9993, 0.5896], ["N", 0.1676, 0.1679, 0.5884], ["N", 0.3356, 0.4997, 0.5901], ["N", 0.4963, 0.8294, 0.5898], ["N", 0.4975, 0.3306, 0.5883], ["N", 0.6662, 0.6634, 0.5905], ["N", 0.8305, 0.9986, 0.5886], ["N", 0.661, 0.1584, 0.591], ["N", 0.83, 0.4965, 0.5906], ["N", 0.9976, 0.8308, 0.5892], ["N", 0.9956, 0.3306, 0.5886], ["Ga", 0.1652, 0.6659, 0.5474], ["Ga", 0.3334, 0.0005, 0.5478], ["Ga", 0.168, 0.1676, 0.547], ["Ga", 0.3341, 0.5, 0.5478], ["Ga", 0.4978, 0.8334, 0.5471], ["Ga", 0.4995, 0.3327, 0.5471], ["Ga", 0.667, 0.6642, 0.5474], ["Ga", 0.8344, 0.0019, 0.5465], ["Ga", 0.6657, 0.165, 0.5484], ["Ga", 0.8334, 0.4998, 0.5483], ["Ga", 0.9998, 0.8323, 0.5475], ["Ga", 0.9992, 0.3335, 0.5474], ["N", 0.0, 0.5, 0.5336], ["N", 0.1667, 0.8333, 0.5336], ["N", 0.0, 0.0, 0.5336], ["N", 0.1667, 0.3333, 0.5336], ["N", 0.3333, 0.6667, 0.5336], ["N", 0.3333, 0.1667, 0.5336], ["N", 0.5, 0.5, 0.5336], ["N", 0.6667, 0.8333, 0.5336], ["N", 0.5, 0.0, 0.5336], ["N", 0.6667, 0.3333, 0.5336], ["N", 0.8333, 0.6667, 0.5336], ["N", 0.8333, 0.1667, 0.5336], ["Ga", 0.0, 0.5, 0.4916], ["Ga", 0.1667, 0.8333, 0.4916], ["Ga", 0.0, 0.0, 0.4916], ["Ga", 0.1667, 0.3333, 0.4916], ["Ga", 0.3333, 0.6667, 0.4916], ["Ga", 0.3333, 0.1667, 0.4916], ["Ga", 0.5, 0.5, 0.4916], ["Ga", 0.6667, 0.8333, 0.4916], ["Ga", 0.5, 0.0, 0.4916], ["Ga", 0.6667, 0.3333, 0.4916], ["Ga", 0.8333, 0.6667, 0.4916], ["Ga", 0.8333, 0.1667, 0.4916], ["N", 0.1667, 0.6667, 0.4778], ["N", 0.3333, 1.0, 0.4778], ["N", 0.1667, 0.1667, 0.4778], ["N", 0.3333, 0.5, 0.4778], ["N", 0.5, 0.8333, 0.4778], ["N", 0.5, 0.3333, 0.4778], ["N", 0.6667, 0.6667, 0.4778], ["N", 0.8333, 1.0, 0.4778], ["N", 0.6667, 0.1667, 0.4778], ["N", 0.8333, 0.5, 0.4778], ["N", 0.0, 0.8333, 0.4778], ["N", 1.0, 0.3333, 0.4778], ["Ga", 0.1667, 0.6667, 0.4357], ["Ga", 0.3333, 1.0, 0.4357], ["Ga", 0.1667, 0.1667, 0.4357], ["Ga", 0.3333, 0.5, 0.4357], ["Ga", 0.5, 0.8333, 0.4357], ["Ga", 0.5, 0.3333, 0.4357], ["Ga", 0.6667, 0.6667, 0.4357], ["Ga", 0.8333, 1.0, 0.4357], ["Ga", 0.6667, 0.1667, 0.4357], ["Ga", 0.8333, 0.5, 0.4357], ["Ga", 0.0, 0.8333, 0.4357], ["Ga", 1.0, 0.3333, 0.4357], ["N", 0.0, 0.5, 0.422], ["N", 0.1667, 0.8333, 0.422], ["N", 0.0, 0.0, 0.422], ["N", 0.1667, 0.3333, 0.422], ["N", 0.3333, 0.6667, 0.422], ["N", 0.3333, 0.1667, 0.422], ["N", 0.5, 0.5, 0.422], ["N", 0.6667, 0.8333, 0.422], ["N", 0.5, 0.0, 0.422], ["N", 0.6667, 0.3333, 0.422], ["N", 0.8333, 0.6667, 0.422], ["N", 0.8333, 0.1667, 0.422], ["Ga", 0.0, 0.5, 0.3799], ["Ga", 0.1667, 0.8333, 0.3799], ["Ga", 0.0, 0.0, 0.3799], ["Ga", 0.1667, 0.3333, 0.3799], ["Ga", 0.3333, 0.6667, 0.3799], ["Ga", 0.3333, 0.1667, 0.3799], ["Ga", 0.5, 0.5, 0.3799], ["Ga", 0.6667, 0.8333, 0.3799], ["Ga", 0.5, 0.0, 0.3799], ["Ga", 0.6667, 0.3333, 0.3799], ["Ga", 0.8333, 0.6667, 0.3799], ["Ga", 0.8333, 0.1667, 0.3799], ["N", 0.1667, 0.6667, 0.3661], ["N", 0.3333, 1.0, 0.3661], ["N", 0.1667, 0.1667, 0.3661], ["N", 0.3333, 0.5, 0.3661], ["N", 0.5, 0.8333, 0.3661], ["N", 0.5, 0.3333, 0.3661], ["N", 0.6667, 0.6667, 0.3661], ["N", 0.8333, 1.0, 0.3661], ["N", 0.6667, 0.1667, 0.3661], ["N", 0.8333, 0.5, 0.3661], ["N", 0.0, 0.8333, 0.3661], ["N", 1.0, 0.3333, 0.3661], ["H", 0.3333, 1.0, 0.3442], ["H", 0.1667, 0.1667, 0.3442], ["H", 0.3333, 0.5, 0.3442], ["H", 0.5, 0.8333, 0.3442], ["H", 0.6667, 0.6667, 0.3442], ["H", 0.6667, 0.1667, 0.3442], ["H", 0.8333, 0.5, 0.3442], ["H", 0.0, 0.8333, 0.3442], ["H", 1.0, 0.3333, 0.3442], ["Ga", 0.005, 0.5042, 0.0002], ["Ga", 0.1649, 0.8296, 0.9976], ["Ga", 0.0072, 0.0079, 0.0021], ["Ga", 0.1716, 0.3366, 0.9999], ["Ga", 0.3373, 0.6693, 0.998], ["Ga", 0.3387, 0.1691, 0.998], ["Ga", 0.5012, 0.4991, 0.9986], ["Ga", 0.6678, 0.8403, 0.0002], ["Ga", 0.5, 0.9994, 0.0021], ["Ga", 0.6661, 0.3293, 0.9996], ["Ga", 0.8331, 0.6815, 0.002], ["Ga", 0.8356, 0.1702, 0.0029], ["N", 0.1713, 0.668, 0.0138], ["N", 0.3311, 0.9986, 0.0125], ["N", 0.1738, 0.1716, 0.0139], ["N", 0.3369, 0.5032, 0.0132], ["N", 0.5011, 0.8332, 0.0142], ["N", 0.5038, 0.3342, 0.0135], ["N", 0.6634, 0.6706, 0.0138], ["N", 0.8369, 0.0036, 0.0147], ["N", 0.6677, 0.1683, 0.0156], ["N", 0.8328, 0.5065, 0.0112], ["N", 0.0048, 0.8392, 0.0145], ["N", 0.0042, 0.3372, 0.0142], ["Ga", 0.1683, 0.6674, 0.0553], ["Ga", 0.332, 0.9997, 0.0549], ["Ga", 0.1684, 0.1679, 0.0557], ["Ga", 0.3339, 0.501, 0.055], ["Ga", 0.4996, 0.8323, 0.0558], ["Ga", 0.5001, 0.3332, 0.0552], ["Ga", 0.6651, 0.6666, 0.0557], ["Ga", 0.8335, 1.0, 0.0563], ["Ga", 0.6664, 0.167, 0.0567], ["Ga", 0.8329, 0.5004, 0.055], ["Ga", 0.0018, 0.8344, 0.0561], ["Ga", 0.0014, 0.3343, 0.0559], ["N", 0.0, 0.5, 0.0696], ["N", 0.1667, 0.8333, 0.0696], ["N", 0.0, 0.0, 0.0696], ["N", 0.1667, 0.3333, 0.0696], ["N", 0.3333, 0.6667, 0.0696], ["N", 0.3333, 0.1667, 0.0696], ["N", 0.5, 0.5, 0.0696], ["N", 0.6667, 0.8333, 0.0696], ["N", 0.5, 0.0, 0.0696], ["N", 0.6667, 0.3333, 0.0696], ["N", 0.8333, 0.6667, 0.0696], ["N", 0.8333, 0.1667, 0.0696], ["Ga", 0.0, 0.5, 0.1117], ["Ga", 0.1667, 0.8333, 0.1117], ["Ga", 0.0, 0.0, 0.1117], ["Ga", 0.1667, 0.3333, 0.1117], ["Ga", 0.3333, 0.6667, 0.1117], ["Ga", 0.3333, 0.1667, 0.1117], ["Ga", 0.5, 0.5, 0.1117], ["Ga", 0.6667, 0.8333, 0.1117], ["Ga", 0.5, 0.0, 0.1117], ["Ga", 0.6667, 0.3333, 0.1117], ["Ga", 0.8333, 0.6667, 0.1117], ["Ga", 0.8333, 0.1667, 0.1117], ["N", 0.1667, 0.6667, 0.1254], ["N", 0.3333, 1.0, 0.1254], ["N", 0.1667, 0.1667, 0.1254], ["N", 0.3333, 0.5, 0.1254], ["N", 0.5, 0.8333, 0.1254], ["N", 0.5, 0.3333, 0.1254], ["N", 0.6667, 0.6667, 0.1254], ["N", 0.8333, 1.0, 0.1254], ["N", 0.6667, 0.1667, 0.1254], ["N", 0.8333, 0.5, 0.1254], ["N", 0.0, 0.8333, 0.1254], ["N", 1.0, 0.3333, 0.1254], ["Ga", 0.1667, 0.6667, 0.1675], ["Ga", 0.3333, 1.0, 0.1675], ["Ga", 0.1667, 0.1667, 0.1675], ["Ga", 0.3333, 0.5, 0.1675], ["Ga", 0.5, 0.8333, 0.1675], ["Ga", 0.5, 0.3333, 0.1675], ["Ga", 0.6667, 0.6667, 0.1675], ["Ga", 0.8333, 1.0, 0.1675], ["Ga", 0.6667, 0.1667, 0.1675], ["Ga", 0.8333, 0.5, 0.1675], ["Ga", 0.0, 0.8333, 0.1675], ["Ga", 1.0, 0.3333, 0.1675], ["N", 0.0, 0.5, 0.1813], ["N", 0.1667, 0.8333, 0.1813], ["N", 0.0, 0.0, 0.1813], ["N", 0.1667, 0.3333, 0.1813], ["N", 0.3333, 0.6667, 0.1813], ["N", 0.3333, 0.1667, 0.1813], ["N", 0.5, 0.5, 0.1813], ["N", 0.6667, 0.8333, 0.1813], ["N", 0.5, 0.0, 0.1813], ["N", 0.6667, 0.3333, 0.1813], ["N", 0.8333, 0.6667, 0.1813], ["N", 0.8333, 0.1667, 0.1813], ["Ga", 0.0, 0.5, 0.2234], ["Ga", 0.1667, 0.8333, 0.2234], ["Ga", 0.0, 0.0, 0.2234], ["Ga", 0.1667, 0.3333, 0.2234], ["Ga", 0.3333, 0.6667, 0.2234], ["Ga", 0.3333, 0.1667, 0.2234], ["Ga", 0.5, 0.5, 0.2234], ["Ga", 0.6667, 0.8333, 0.2234], ["Ga", 0.5, 0.0, 0.2234], ["Ga", 0.6667, 0.3333, 0.2234], ["Ga", 0.8333, 0.6667, 0.2234], ["Ga", 0.8333, 0.1667, 0.2234], ["N", 0.1667, 0.6667, 0.2371], ["N", 0.3333, 1.0, 0.2371], ["N", 0.1667, 0.1667, 0.2371], ["N", 0.3333, 0.5, 0.2371], ["N", 0.5, 0.8333, 0.2371], ["N", 0.5, 0.3333, 0.2371], ["N", 0.6667, 0.6667, 0.2371], ["N", 0.8333, 1.0, 0.2371], ["N", 0.6667, 0.1667, 0.2371], ["N", 0.8333, 0.5, 0.2371], ["N", 0.0, 0.8333, 0.2371], ["N", 1.0, 0.3333, 0.2371], ["H", 0.3333, 1.0, 0.259], ["H", 0.1667, 0.1667, 0.259], ["H", 0.3333, 0.5, 0.259], ["H", 0.5, 0.8333, 0.259], ["H", 0.6667, 0.6667, 0.259], ["H", 0.6667, 0.1667, 0.259], ["H", 0.8333, 0.5, 0.259], ["H", 0.0, 0.8333, 0.259], ["H", 1.0, 0.3333, 0.259], ["Sc", 0.3773, 0.5266, 0.9329], ["Sc", 0.264, 0.1866, 0.709], ["O", 0.1334, 0.6008, 0.8099], ["O", 0.314, 0.8305, 0.7496], ["O", 0.7065, 0.8767, 0.9605], ["O", 0.2964, 0.0351, 0.7214], ["O", 0.6657, 0.4161, 0.8582], ["O", 0.7815, 0.3694, 0.8093], ["O", 0.6678, 0.0823, 0.9188], ["O", 0.3529, 0.8139, 0.9062], ["Sc", 0.2954, 0.9872, 0.8246], ["Sc", 0.5364, 0.3507, 0.9316], ["O", 0.8099, 0.1369, 0.8085], ["O", 0.9114, 0.3703, 0.9024], ["O", 0.8861, 0.096, 0.7369], ["O", 0.6691, 0.5233, 0.7247], ["O", 0.4234, 0.162, 0.8511], ["O", 0.3543, 0.6799, 0.9583], ["O", 0.3528, 0.1905, 0.6427], ["Sc", 0.2614, 0.5091, 0.8253], ["O", 0.577, 0.2408, 0.7366], ["Sc", 0.6394, 0.6133, 0.7618], ["O", 0.8632, 0.9073, 0.9142], ["O", 0.046, 0.6661, 0.7534], ["O", 0.5205, 0.47, 0.6431], ["O", 0.1898, 0.3223, 0.694], ["Sc", 0.1752, 0.824, 0.7211], ["O", 0.4464, 0.9361, 0.6437], ["O", 0.4387, 0.8996, 0.8241], ["Si", 0.9945, 0.756, 0.7726], ["Sc", 0.6875, 0.7862, 0.8847], ["O", 0.2675, 0.7642, 0.6888], ["O", 0.9931, 0.478, 0.6439], ["O", 0.1764, 0.4547, 0.75], ["O", 0.1839, 0.4949, 0.9166], ["O", 0.1264, 0.7801, 0.9601], ["Sc", 0.0448, 0.2816, 0.7265], ["O", 0.1352, 0.0664, 0.8964], ["O", 0.2923, 0.6608, 0.6421], ["Si", 0.1072, 0.6536, 0.8412], ["O", 0.1869, 0.5832, 0.8603], ["O", 0.4334, 0.48, 0.7537], ["O", 0.025, 0.8859, 0.7498], ["O", 0.8418, 0.1653, 0.6438], ["Si", 0.5968, 0.6793, 0.8265], ["O", 0.968, 0.0445, 0.7921], ["O", 0.4986, 0.4839, 0.9598], ["Sc", 0.1993, 0.1903, 0.9359], ["O", 0.8156, 0.8104, 0.6885], ["O", 0.9129, 0.026, 0.8636], ["O", 0.4864, 0.3123, 0.69], ["Sc", 0.8893, 0.9189, 0.7243], ["O", 0.1933, 0.3287, 0.8543], ["O", 0.7321, 0.8153, 0.7523], ["Si", 0.3, 0.8072, 0.6559], ["O", 0.3462, 0.0764, 0.7852], ["Si", 0.6221, 0.3636, 0.7146], ["Sc", 0.1457, 0.053, 0.783], ["Sc", 0.9983, 0.3399, 0.9385], ["O", 0.8241, 0.1924, 0.9636], ["O", 0.6448, 0.2776, 0.9596], ["Sc", 0.8017, 0.6234, 0.6877], ["O", 0.0068, 0.0192, 0.6391], ["O", 0.3427, 0.181, 0.9588], ["O", 0.5535, 0.2417, 0.8996], ["Sc", 0.8426, 0.4931, 0.8882], ["O", 0.9739, 0.328, 0.6897], ["O", 0.5433, 0.6869, 0.9147], ["Si", 0.2759, 0.3912, 0.7633], ["Si", 0.4981, 0.3206, 0.6544], ["O", 0.1001, 0.8501, 0.7982], ["O", 0.1529, 0.3414, 0.6406], ["O", 0.167, 0.33, 0.9603], ["O", 0.6337, 0.3064, 0.6424], ["O", 0.5881, 0.8826, 0.8793], ["Sc", 0.0226, 0.1722, 0.6651], ["Sc", 0.5354, 0.8743, 0.9255], ["O", 0.8426, 0.7423, 0.962], ["Si", 0.9802, 0.0509, 0.8947], ["Sc", 0.9194, 0.6234, 0.944], ["Sc", 0.8281, 0.3238, 0.6639], ["O", 0.8563, 0.6839, 0.6444], ["O", 0.717, 0.7025, 0.8492], ["Sc", 0.0051, 0.8706, 0.6653], ["O", 0.7398, 0.5115, 0.9218], ["O", 0.5887, 0.5599, 0.8052], ["Sc", 0.395, 0.7948, 0.8647], ["O", 0.0666, 0.0483, 0.694], ["O", 0.9976, 0.0158, 0.9615], ["Si", 0.8014, 0.2558, 0.8274], ["O", 0.6343, 0.8262, 0.809], ["O", 0.5362, 0.0036, 0.9637], ["O", 0.7537, 0.4044, 0.693], ["O", 0.6786, 0.1898, 0.8523], ["Sc", 0.0756, 0.386, 0.88], ["O", 0.3526, 0.3389, 0.9111], ["O", 0.1997, 0.2298, 0.7483], ["Sc", 0.7802, 0.0003, 0.7757], ["Sc", 0.2736, 0.208, 0.866], ["Si", 0.4988, 0.8457, 0.7983], ["Sc", 0.004, 0.1535, 0.8285], ["Sc", 0.4422, 0.0443, 0.7536], ["O", 0.1736, 0.8334, 0.6425], ["Sc", 0.1587, 0.4788, 0.6684], ["O", 0.0164, 0.6505, 0.9088], ["O", 0.8351, 0.6537, 0.7828], ["O", 0.2088, 0.8148, 0.8505], ["Si", 0.6677, 0.145, 0.9493], ["Si", 0.5799, 0.2472, 0.8655], ["O", 0.9567, 0.317, 0.8428], ["Sc", 0.1963, 0.6847, 0.9305], ["O", 0.2307, 0.3621, 0.7968], ["O", 0.9437, 0.5954, 0.848], ["O", 0.0009, 0.7359, 0.6953], ["O", 0.0155, 0.1958, 0.9107], ["Sc", 0.2078, 0.6454, 0.7685], ["O", 0.4509, 0.6389, 0.8439], ["O", 0.5696, 0.9645, 0.7735], ["O", 0.1782, 0.0972, 0.8292], ["Sc", 0.7657, 0.53, 0.8218], ["O", 0.3845, 0.684, 0.7899], ["O", 0.9977, 0.4994, 0.9605], ["Si", 0.8503, 0.8852, 0.9499]]}, "definitions": "The barrier for holes is the channel's valence edge less the insulator's, and that for electrons is the insulator's conduction edge less the channel's. By our own rule, the glass's valence edge passes over one filled level for every 20 anions, which in oxides usually puts it 0.2 to 0.7 eV under the highest, and with nitrogen can put it further. Its conduction edge passes over up to as many empty levels that are spread over fewer than ten atoms.", "run_times": ["r²SCAN and HSE06 on the channel's crystal (4 atoms): 11 s on 16 vCPUs (Intel Xeon).", "melt, quench and vibrations of the glass with PET-MAD, 6 runs (106 atoms): 912 to 1,011 s each on 4 vCPUs (Intel Xeon).", "r²SCAN relaxation of the glass in the DFT code, 6 runs (106 atoms): 208 to 504 s each on 16 vCPUs (AMD EPYC, Intel Xeon).", "levels of the glass in the DFT code, once with HSE06 and twice with dielectric-dependent PBE0, 6 runs (106 atoms): 251 to 939 s each on 16 vCPUs (AMD EPYC, Intel Xeon).", "melt and quench of the insulator on the channel with PET-MAD, 10 runs (291 atoms): 1,056 to 1,921 s each on 16 vCPUs (AMD EPYC, Intel Xeon).", "r²SCAN relaxation of the stack in the DFT code, 10 runs (381 atoms): 415 to 1,038 s each on 16 vCPUs (AMD EPYC, Intel Xeon)."]}